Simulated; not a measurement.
{"formula": "Mo5Cr", "space_group": "Cmmm", "property": "magnetic ground state among collinear orders", "method": {"name": "r²SCAN", "program": "dft", "known_error": "On metals of V to Ni other than oxides and halides in our tests, it told rightly whether a magnet has a net moment or is an antiferromagnet in 82 of 96, made strong magnets' net moments 14% too large on average, and gave moments to 13 of 22 that have no magnetic order. Its competing phases and elements may have used any of our builds. Put on one zero, their energies agreed within 0.13 meV per atom in nine of ten, but about one magnetic run in fifty ended in another state."}, "notes": ["The moments are spins alone, and a site's is that within a sphere whose radius is about 0.4 of its atom's shortest bond.", "A label such as Mo1 counts that element's sites, in the structure's order.", "Moments that are too large can reverse the polarisation's sign, as they do in iron.", "r²SCAN puts the magnetic metals Cr, Fe and Co too low in energy beside many of their compounds, so one that has been made can seem unstable, most of all where that element is among its competing phases.", "In our tests r²SCAN made most magnetic metals' net moments too large, a few by over half. A weak moment can be several times too large, and even a large one may not be real."], "caution": "Some of these results are doubtful; see the notes after them.", "values": {"magnetic_order": "ferromagnetic", "kind_of_order_is_decided_in_this_method": true, "net_moment_μB_per_formula_unit": 0.3, "magnetisation_T": 0.039, "site_moments_μB": {"Mo1": -0.43, "Mo2": -0.31, "Mo3": 0.18, "Cr": 1.13}, "spin_polarisation_at_fermi_level_percent": -4, "list_of_orders": [{"order": "parallel spins", "energy_meV_per_magnetic_atom": 0}, {"order": "spins opposed in all of the Cr–Mo1 pairs at 2.70 Å, 3/4 at 6.78 Å and half of the Cr–Cr pairs at 6.95 Å (0.2 μB on Mo and 0.7 μB on Cr)", "energy_meV_per_magnetic_atom": 21}, {"order": "spins opposed in all of the Cr–Cr pairs at 6.95 Å (0.1 μB on Mo and 0.4 μB on Cr)", "energy_meV_per_magnetic_atom": 24}]}, "structure": {"cell": {"a": 4.4, "b": 13.176, "c": 3.117}, "sites": [["Mo", "2a", 0, 0, 0], ["Mo", "4i", 0, 0.3357, 0], ["Mo", "4j", 0, 0.1648, 0.5], ["Cr", "2c", 0.5, 0, 0.5]], "relaxed_in": "r²SCAN", "starting_structure": "a calculated one from the Alexandria database"}, "ground_state": {"method": "r²SCAN", "program": "dft", "energy_above_hull_meV_per_atom": 85}, "notes_on_the_results": {"notes": ["By their coarse meshes of k-points, the list's energies can be several meV off.", "The polarisation is averaged over about 0.1 eV, and is negative since it favours the minority spin.", "The opposed moments on Mo are too small to count in the order's name, and over 0.5 μB they would make it ferrimagnetic.", "This is the lowest state found from 17 collinear starts. The list's distances and energies, per Cr, are from rougher runs with fewer k-points, on the structure relaxed from parallel spins. With the two compared states relaxed and with the full k-points, the best other state of short period (spins opposed in all of the Cr–Cr pairs at 6.95 Å) lies 28 meV per Cr higher. An order that turns over less often, as with two layers up and two down, or unevenly, as with one spin in four, lies closer to parallel spins, at +25 meV per Cr with the full k-points, but isn't counted as the best other state. The list leaves out the state without moments, which lies at +24."]}}